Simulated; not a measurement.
{"formula": "AgZn2Al2", "space_group": "R-3m", "property": "plasma frequency and Fermi velocity", "method": {"name": "r²SCAN", "program": "The DFT code and BoltzTraP2 26.3.1", "known_error": "In our tests on 28 metals, its plasma frequencies missed the measured ones by 13% in the median and were mostly too high, most of all in the magnets Fe and FeSn, at 1.7 and 2.6 times the measured."}, "notes": ["BoltzTraP2 interpolated the bands from 1938 irreducible k-points. The sums over the Fermi surface are at 300 K, without spin–orbit coupling. The plasma frequency is Drude's, unscreened. All electrons are taken to have one mean free path λ, which isn't calculated. Correlations that make electrons heavier are left out."], "structure": {"cell": {"a": 2.862, "c": 32.925}, "sites": [["Ag", "3a", 0, 0, 0], ["Zn", "6c", 0, 0, 0.4], ["Al", "6c", 0, 0, 0.1321]], "relaxed_in": "r²SCAN", "starting_structure": "a calculated one from the Alexandria database"}, "values": {"plasma_frequency_eV": 7.67, "rms_fermi_velocity_1e5_m_per_s": 12.4, "resistivity_times_mean_free_path_1e-16_ohm_m2": 10.9, "lowest_plasma_frequency_eV": 7.47, "highest_plasma_frequency_eV": 8.06, "resistivity_times_mean_free_path_along_best_axis_1e-16_ohm_m2": 9.68, "resistivity_times_mean_free_path_along_worst_axis_1e-16_ohm_m2": 11.6}, "ground_state": {"method": "r²SCAN", "program": "dft", "energy_above_hull_meV_per_atom": 27, "magnetic_order": "none"}, "notes_on_the_results": {"notes": ["The plasma frequency is 7.47 eV in the ab plane and 8.06 along c, with a root mean square of 7.67. On their own k-mesh, these sums have 0.23 states per eV and atom at the Fermi level.", "The resistivity times λ is 11.6 × 10⁻¹⁶ Ω m² in the ab plane and 9.68 along c, with a harmonic mean of 10.9."]}, "run_times": {"this_property": ["r²SCAN single point with band energies, 5 runs (5 atoms, 675 k-points): from 7 s (bands at 111 k-points) to 16 s (bands at 320 k-points) on 4 vCPUs (AMD EPYC), summing to 55 s.", "r²SCAN single point with band energies, 3 runs (5 atoms, 675 k-points): from 7 s to 11 s (both of those: bands at 969 k-points) on 16 vCPUs (AMD EPYC), summing to 26 s.", "BoltzTraP2, band interpolation and Boltzmann transport, 4 runs (5 atoms, 3 bands): from 8 s (266 irreducible k-points) to 26 s (1,938 irreducible k-points) on 4 vCPUs (AMD EPYC), summing to 54 s.", "Together these used 14 vCPU-minutes."]}}